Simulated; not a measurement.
{"formula": "Hf2N", "space_group": "P-3m1", "property": "plasma frequency and Fermi velocity", "method": {"name": "r²SCAN", "program": "The DFT code and BoltzTraP2 26.3.1", "known_error": "In our tests on 28 metals, its plasma frequencies missed the measured ones by 13% in the median and were mostly too high, most of all in the magnets Fe and FeSn, at 1.7 and 2.6 times the measured."}, "notes": ["BoltzTraP2 interpolated the bands from 506 irreducible k-points. The sums over the Fermi surface are at 300 K, without spin–orbit coupling. The plasma frequency is Drude's, unscreened. All electrons are taken to have one mean free path λ, which isn't calculated. Correlations that make electrons heavier are left out."], "values": {"plasma_frequency_eV": 4.23, "rms_fermi_velocity_1e5_m_per_s": 3.9, "resistivity_times_mean_free_path_1e-16_ohm_m2": 11.8, "lowest_plasma_frequency_eV": 4.09, "highest_plasma_frequency_eV": 4.51, "resistivity_times_mean_free_path_along_best_axis_1e-16_ohm_m2": 10.9, "resistivity_times_mean_free_path_along_worst_axis_1e-16_ohm_m2": 12.2}, "structure": {"cell": {"a": 3.224, "c": 5.165}, "sites": [["Hf", "2d", "1/3", "2/3", 0.2477], ["N", "1a", 0, 0, 0]], "relaxed_in": "r²SCAN", "starting_structure": "a calculated one from the Alexandria database"}, "ground_state": {"method": "r²SCAN", "program": "dft", "energy_above_hull_meV_per_atom": 0, "magnetic_order": "none"}, "notes_on_the_results": {"notes": ["The plasma frequency is 4.09 eV in the ab plane and 4.51 along c, with a root mean square of 4.23.", "The resistivity times λ is 12.2 × 10⁻¹⁶ Ω m² in the ab plane and 10.9 along c, with a harmonic mean of 11.8."]}, "run_times": {"this_property": ["r²SCAN single point with band energies, 3 runs (3 atoms, 1,125 k-points): from 8 s (bands at 320 k-points) to 12 s (bands at 506 k-points) on 4 vCPUs (AMD EPYC), summing to 30 s.", "BoltzTraP2, band interpolation and Boltzmann transport, 2 runs (3 atoms, 2 bands): 5 s (184 irreducible k-points) and 5 s (506 irreducible k-points) on 4 vCPUs (AMD EPYC).", "Together these used 2.7 vCPU-minutes."]}}